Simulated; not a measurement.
{"material": "amorphous Mg₅₃Si₄₇ oxynitride with 5% N", "family": "silicate, aluminate and oxynitride glasses", "design": {"Al": 0, "Mg": 53, "Sr": 0, "La": 0, "Y": 0, "Sc": 0, "Ta": 0, "Ti": 0, "nitrogen": 5}, "nominal_atomic_percent": {"Mg": 21.77, "Si": 19.31, "O": 55.97, "N": 2.95}, "method": "A learned potential (a NEP fitted to r²SCAN) cooled 16 melts of about 400 atoms from 3897 K at 7 K/ps in LAMMPS. Anions were kept from pairing in the melts, and any percentage of N in the name is of the anions. The densities and neighbours are the potential's, at 300 K, over the 16 that stayed amorphous. The mean coordination counts the anions around a cation, which lie within 2.7 Å of Mg and 2.1 Å of Si, or 0.1 Å more for nitrogen. The neighbours are counted in the same way. The rest are means over small cells, which the potential quenched faster. r²SCAN in the DFT code relaxed the atoms without spin, in a cell whose volume the potential had set, and HSE06 was run on the result. A gap lies between a cell's highest filled and lowest empty levels at Γ, so tail and defect states count. The formation energy is from the elements' crystals and O₂ and N₂ molecules, with no correction. The quench is many orders of magnitude faster than any real melt's, and the glass has no hydrogen or pores, so a deposited film may be denser or lighter. This composition may crystallise, unmix or lose nitrogen when it is really melted.", "check_against_measurements": {"summary": "This method's density was compared with 56 measurements on bulk silicate, aluminate and oxynitride glasses, of which 23 were new after the potential's last refit. It was 4% low on average and 11% low at worst, in the only glass with Ta, and a change between two glasses was off by 3.7% (root mean square). Only one glass had Ti, and every one with nitrogen also had Mg, Sr, Sc, Y or La. The number density is the same quantity over the known mean mass, so it has the same errors. No deposited film was compared, and nor was any gap, formation energy or coordination number.", "properties": {"density": {"bar": "met", "least_change_taken_as_resolved": "8%"}, "number density": {"bar": "met", "least_change_taken_as_resolved": "8%"}}}, "density_g_per_cm3": {"mean": 2.702, "standard_error": 0.008}, "atoms_per_nm3": {"mean": 81.012, "standard_error": 0.246}, "mean_coordination": {"mean": 4.436, "standard_error": 0.011}, "formation_energy_ev_per_atom": {"mean": -2.818, "standard_error": 0.014}, "r2scan_gap_ev": {"mean": 3.878, "standard_error": 0.111}, "hse06_gap_ev": {"mean": 4.836, "standard_error": 0.116}, "each_glass_density_g_per_cm3": [2.694, 2.683, 2.745, 2.686, 2.682, 2.754, 2.725, 2.763, 2.684, 2.643, 2.706, 2.721, 2.684, 2.684, 2.704, 2.667], "neighbours": {"Mg": {"O": {"number": 4.634, "distance_angstrom": 2.089}, "N": {"number": 0.186, "distance_angstrom": 2.201}}, "Si": {"O": {"number": 3.671, "distance_angstrom": 1.639}, "N": {"number": 0.332, "distance_angstrom": 1.701}}}, "small_cells": {"asked": 6, "relaxed": 6, "with_hse06": 6, "whose_relaxation_ended_early": 0, "with_crystalline_order": 0}, "run_times": ["a learned potential's quench at 7 K/ps in LAMMPS, 4 melts to a run, 4 runs (399 to 402 atoms): 3,713 to 4,321 s each on 4 vCPUs (AMD EPYC).", "a learned potential's quench of 6 small cells in LAMMPS (78 atoms): 235 s on 4 vCPUs (AMD EPYC).", "r²SCAN relaxation, 6 runs (78 to 80 atoms): 22 to 60 s each on 16 vCPUs (AMD EPYC, Intel Xeon).", "r²SCAN single point, 6 runs (78 to 80 atoms): 6 to 27 s each on 16 vCPUs (AMD EPYC, Intel Xeon).", "HSE06 single point, 6 runs (78 to 80 atoms): 14 to 36 s each on 16 vCPUs (AMD EPYC, Intel Xeon)."]}